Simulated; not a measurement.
{"formula": "MgNi3B2", "space_group": "P6_422", "property": "phonon spectrum", "method": {"name": "harmonic phonons by finite displacements in r²SCAN", "program": "The DFT code for the forces and phonopy 4.13 for the interpolation, with our own scripts for the force constants and sums", "known_error": "In our tests on crystals that r²SCAN makes metals without moments, the entropy at 298 K was typically 2% from the measured one and at worst 13% too low (13 crystals), the highest optical frequency at Γ, without any longitudinal shift, typically 4% and at worst 14% (14), and the zone's boundary wasn't tested."}, "notes": ["The force constants are from frozen waves at 4 distinct wavevectors, on a superlattice that is at least 9 Å across.", "The electrons are smeared by 0.15 eV, which weakens any anomaly that comes from the Fermi surface.", "On a superlattice under 10 Å across the displacements may be off by 5% or more, since it has few of the long waves on which they rest.", "The sums over the modes are given whether or not the crystal survives to each temperature, and leave out anharmonicity, thermal expansion and the electrons' part.", "The k-points can move a metal's low modes far: in our tests a denser mesh raised one by half in one metal, and made a large imaginary one real in another.", "An instability that the Fermi surface causes between the calculated wavevectors could be missed, as could a weak one to a uniform strain.", "The Debye temperature is that of a Debye spectrum with the same mean frequency, and can lie far from the usual one, which rests on the sound waves.", "The dispersion's lines are in the reciprocal axes of the conventional cell, and run from Γ up to the wave that doubles the primitive cell. A point with * is interpolated, which is least sure for the lowest branches, and can make a real mode imaginary. On a superlattice under 10 Å across, a low mode with * can be off by half or more, as one was in our test of HfVGe."], "caution": "Some of these results are doubtful; see the notes after them.", "structure": {"cell": {"a": 4.843, "c": 8.693}, "sites": [["Mg", "3a", 0, 0, 0], ["Ni", "3d", 0.5, 0, 0.5], ["Ni", "6f", 0.5, 0, 0.2076], ["B", "6i", 0.3868, 0.7736, 0]], "relaxed_in": "r²SCAN", "starting_structure": "a calculated one from the Materials Project"}, "values": {"has_imaginary_modes": false, "highest_frequency_cm-1": 722, "optical_frequencies_at_gamma_cm-1": [81, 115, 125, 125, 155, 155, 156, 156, 165, 169, 216, 218, 221, 221, 233, 236, 244, 244, 248, 248, 262, 262, 267, 267, 289, 293, 298, 298, 299, 299, 342, 343, 343, 412, 428, 428, 447, 463, 463, 500, 500, 511, 592, 615, 615, 634, 648, 672, 672, 702, 702], "frequencies_at_zone_boundary_cm-1": {"A": [52, 55, 55, 82, 129, 129, 152, 152, 158, 162, 162, 172, 177, 177, 217, 217, 221, 222, 222, 239, 239, 239, 246, 262, 262, 266, 277, 277, 293, 298, 298, 298, 330, 343, 343, 343, 418, 418, 433, 453, 453, 472, 494, 507, 507, 601, 601, 602, 658, 658, 659, 659, 678, 722], "M": [101, 107, 120, 132, 141, 152, 167, 174, 179, 203, 205, 206, 209, 212, 215, 218, 220, 228, 237, 242, 244, 244, 247, 253, 254, 264, 274, 276, 283, 288, 295, 296, 303, 306, 321, 332, 406, 433, 435, 436, 444, 459, 488, 497, 504, 585, 588, 603, 641, 645, 677, 686, 687, 699], "L": [110, 118, 145, 150, 159, 160, 162, 172, 181, 184, 205, 206, 207, 215, 216, 217, 219, 221, 228, 231, 238, 243, 247, 251, 258, 264, 264, 274, 279, 284, 289, 304, 306, 321, 328, 329, 408, 430, 433, 438, 447, 459, 487, 494, 504, 583, 586, 598, 658, 658, 658, 660, 693, 709]}, "dispersion_cm-1": {"(ζ, 0, 0)": {"ζ = 0": [0, 0, 0, 81, 115, 125, 125, 155, 155, 156, 156, 165, 169, 216, 218, 221, 221, 233, 236, 244, 244, 248, 248, 262, 262, 267, 267, 289, 293, 298, 298, 299, 299, 342, 343, 343, 412, 428, 428, 447, 463, 463, 500, 500, 511, 592, 615, 615, 634, 648, 672, 672, 702, 702], "ζ = 1/4*": [65, 71, 116, 132, 136, 147, 152, 153, 161, 164, 164, 175, 185, 211, 217, 222, 225, 226, 235, 238, 248, 249, 257, 258, 263, 267, 267, 282, 285, 294, 294, 298, 298, 328, 335, 342, 411, 426, 427, 444, 457, 461, 494, 498, 507, 588, 603, 609, 637, 647, 675, 677, 697, 701], "ζ = 1/2": [101, 107, 120, 132, 141, 152, 167, 174, 179, 203, 205, 206, 209, 212, 215, 218, 220, 228, 237, 242, 244, 244, 247, 253, 254, 264, 274, 276, 283, 288, 295, 296, 303, 306, 321, 332, 406, 433, 435, 436, 444, 459, 488, 497, 504, 585, 588, 603, 641, 645, 677, 686, 687, 699]}, "(ζ, ζ, 0)": {"ζ = 0": [0, 0, 0, 81, 115, 125, 125, 155, 155, 156, 156, 165, 169, 216, 218, 221, 221, 233, 236, 244, 244, 248, 248, 262, 262, 267, 267, 289, 293, 298, 298, 299, 299, 342, 343, 343, 412, 428, 428, 447, 463, 463, 500, 500, 511, 592, 615, 615, 634, 648, 672, 672, 702, 702], "ζ = 1/3*": [121, 121, 130, 145, 157, 157, 172, 172, 175, 194, 205, 207, 208, 208, 212, 212, 226, 226, 229, 237, 239, 239, 248, 249, 249, 276, 277, 277, 295, 295, 296, 300, 300, 312, 312, 317, 419, 419, 434, 444, 444, 449, 486, 501, 501, 586, 586, 597, 643, 643, 680, 686, 686, 697], "ζ = 1/2": [101, 107, 120, 132, 141, 152, 167, 174, 179, 203, 205, 206, 209, 212, 215, 218, 220, 228, 237, 242, 244, 244, 247, 253, 254, 264, 274, 276, 283, 288, 295, 296, 303, 306, 321, 332, 406, 433, 435, 436, 444, 459, 488, 497, 504, 585, 588, 603, 641, 645, 677, 686, 687, 699]}, "(0, 0, ζ)": {"ζ = 0": [0, 0, 0, 81, 115, 125, 125, 155, 155, 156, 156, 165, 169, 216, 218, 221, 221, 233, 236, 244, 244, 248, 248, 262, 262, 267, 267, 289, 293, 298, 298, 299, 299, 342, 343, 343, 412, 428, 428, 447, 463, 463, 500, 500, 511, 592, 615, 615, 634, 648, 672, 672, 702, 702], "ζ = 1/4*": [30, 30, 73, 81, 102, 120, 135, 156, 158, 158, 165, 165, 183, 201, 214, 217, 219, 222, 235, 242, 244, 245, 250, 255, 266, 270, 270, 284, 285, 296, 298, 298, 322, 342, 343, 343, 414, 423, 431, 449, 457, 468, 496, 504, 510, 594, 608, 612, 641, 651, 666, 676, 681, 717], "ζ = 1/2": [52, 55, 55, 82, 129, 129, 152, 152, 158, 162, 162, 172, 177, 177, 217, 217, 221, 222, 222, 239, 239, 239, 246, 262, 262, 266, 277, 277, 293, 298, 298, 298, 330, 343, 343, 343, 418, 418, 433, 453, 453, 472, 494, 507, 507, 601, 601, 602, 658, 658, 659, 659, 678, 722]}}, "density_of_states": {"bin_width_cm-1": 40, "percent_of_modes": [0, 1, 3, 9, 10, 16, 14, 10, 5, 0, 6, 5, 6, 0, 4, 2, 7, 4, 0]}, "mean_frequency_cm-1": 333, "mean_frequency_by_element_cm-1": {"Mg": 245, "Ni": 233, "B": 528}, "debye_temperature_of_the_mean_frequency_K": 640, "widest_gap_cm-1": 67, "branch_groups": [{"branches": 36, "range_cm-1": [0, 344], "kinetic_energy_percent": {"Ni": 71, "Mg": 24}}, {"branches": 6, "range_cm-1": [406, 472], "kinetic_energy_percent": {"B": 89}}, {"branches": 3, "range_cm-1": [486, 511], "kinetic_energy_percent": {"B": 88, "Ni": 12}}, {"branches": 3, "range_cm-1": [578, 615], "kinetic_energy_percent": {"B": 94}}, {"branches": 6, "range_cm-1": [634, 722], "kinetic_energy_percent": {"B": 95}}], "zero_point_energy_meV_per_atom": 62.0, "vibrational_free_energy_meV_per_atom": {"50 K": 62, "100 K": 61, "200 K": 52, "298 K": 36, "600 K": -51, "1000 K": -222}, "vibrational_entropy_J_per_K_mol_atoms": {"50 K": 0.6, "100 K": 3.9, "200 K": 12.2, "298 K": 19.4, "600 K": 34.7, "1000 K": 46.9}, "isochoric_heat_capacity_J_per_K_mol_atoms": {"50 K": 2.0, "100 K": 8.0, "200 K": 16.0, "298 K": 19.8, "600 K": 23.4, "1000 K": 24.4}, "isochoric_specific_heat_at_298_K_J_per_g_K": 0.535, "mean_on_site_force_constant_N_per_m": {"Mg": 91, "Ni": 219, "B": 189}, "rms_displacement_along_one_axis_at_298_K_Å": {"Mg": 0.083, "Ni": 0.063, "B": 0.073}, "rms_displacement_along_one_axis_at_0_K_Å": {"Mg": 0.055, "Ni": 0.038, "B": 0.058}, "rms_displacement_by_axis_at_298_K_Å": {"Mg": {"c": 0.084, "perpendicular to c": 0.083}, "Ni": {"c": 0.063, "perpendicular to c": 0.064}, "B": {"c": 0.067, "perpendicular to c": 0.076}}}, "ground_state": {"method": "r²SCAN", "program": "dft", "energy_above_hull_meV_per_atom": 0, "magnetic_order": "none"}, "notes_on_the_results": {"notes": ["The zone's boundary is listed only where a wave doubles the cell. The softest mode there has 81% of its kinetic energy on Ni and 13% on B, and moves the atoms mostly perpendicular to c.", "It's calculated as a metal, without LO–TO splitting, so if the real crystal has a gap, the top of each band of modes may be too low."]}, "run_times": {"this_property": ["r²SCAN single point (18 atoms, 384 k-points): 55 s on 4 vCPUs (Intel Xeon).", "r²SCAN single point, 47 runs: from 50 s (18 atoms, 384 k-points) to 3.6 min (36 atoms, 192 k-points) on 16 vCPUs, summing to 98 min.", "phonopy, phonon spectrum and thermal properties from given force constants (18 atoms): 3 s on 4 vCPUs (AMD EPYC).", "phonopy, phonon density of states from given force constants (18 atoms): 2 s on 4 vCPUs (AMD EPYC).", "phonopy, phonon dispersion from given force constants (18 atoms): 2 s on 4 vCPUs (AMD EPYC).", "Together these used 26 vCPU-hours."]}}